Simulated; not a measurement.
{"formula": "CoNbTe2", "space_group": "P2_1/c", "property": "one free layer's structure and bands, and the energy to peel it off the crystal", "method": {"name": "r²SCAN+rVV10", "program": "dft", "known_error": "Layers with moments or a Hubbard U are all but untested against measurement, and in our tests of r²SCAN+rVV10 on others its exfoliation energies lay within the wide scatter of measurements for three crystals and 35% under the one measurement for a fourth, and of gapless layers only graphene has been compared, whose work function it put 0.3 eV too low."}, "notes": ["The layer's values leave out spin–orbit coupling.", "The free layer keeps the order of spins that it has within the crystal, and no other was tried.", "r²SCAN can give a metal moments that the real one lacks, so the layer's may be false, and so may the bands that it has with them.", "The shortest contact between the crystal's layers is Te–Te.", "The layer was relaxed with about 14 Å of vacuum between its images, keeping its symmetry, and wasn't tested for distortions or unstable vibrations. Its cell is converged to about 0.3% by its stress, with any steps made between relaxations in fixed cells.", "The space group and the ground state are the bulk crystal's, as are the sizes of the errors in the later notes, though their warnings about the method hold for the layer too.", "The remaining notes are on the crystal's structure and ground state.", "A real form can lie above another if it is made at high pressure or temperature. DFT can also misrank two forms, as r²SCAN puts rutile above anatase, and hcp Co above bcc.", "r²SCAN+rVV10 can give a metal moments that are too large, or that the real one lacks, and can choose the wrong order."], "values": {"exfoliation_energy_meV_per_Å2": 24.5, "exfoliation_energy_meV_per_atom": 76, "layer_band_gap_eV": 0.0, "layer_states_at_fermi_level_per_eV_per_atom": 0.44, "layer_work_function_eV": 4.55, "layer_magnetic_order": "antiferromagnetic", "layer_thickness_between_outermost_nuclei_Å": 4.63, "layer_strain_when_freed_percent": {"least": -1.0, "greatest": 0.4}, "layer_spacing_in_the_crystal_Å": 7.35, "shortest_contact_between_layers_Å": 3.86}, "structure": {"free_layer": {"layer_group_in_its_standard_setting": "p2_1/b11", "cell": {"a": 6.317, "b": 7.793, "gamma": 90.0}, "columns": ["element", "x", "y", "height_Å", "moment_within_its_sphere_μB"], "atoms": [["Co", 0.1484, 0.4932, -0.786, -1.22], ["Co", 0.3516, 0.9932, -0.786, 1.22], ["Co", 0.6484, 0.0068, 0.786, 1.22], ["Co", 0.8516, 0.5068, 0.786, -1.22], ["Nb", 0.5192, 0.6984, -0.108, 0.13], ["Nb", 0.9808, 0.1984, -0.108, -0.13], ["Nb", 0.0192, 0.8016, 0.108, -0.13], ["Nb", 0.4808, 0.3016, 0.108, 0.13], ["Te", 0.2473, 0.7405, -2.316, -0.01], ["Te", 0.2527, 0.2405, -2.316, 0.01], ["Te", 0.744, 0.966, -1.697, 0.01], ["Te", 0.756, 0.466, -1.697, -0.01], ["Te", 0.244, 0.534, 1.697, -0.01], ["Te", 0.256, 0.034, 1.697, 0.01], ["Te", 0.7473, 0.7595, 2.316, 0.01], ["Te", 0.7527, 0.2595, 2.316, -0.01]], "relaxed_in": "r²SCAN+rVV10"}, "bulk_crystal": {"cell": {"a": 8.267, "b": 6.293, "c": 7.872, "beta": 117.22}, "sites": [["Co", "4e", 0.1122, 0.1487, 0.0575], ["Nb", "4e", 0.0139, 0.5166, 0.8052], ["Te", "4e", 0.2239, 0.7438, 0.634], ["Te", "4e", 0.3167, 0.2489, 0.9085]], "relaxed_in": "r²SCAN+rVV10", "starting_structure": "a measured one from the Crystallography Open Database"}}, "ground_state": {"method": "r²SCAN+rVV10", "program": "dft", "energy_above_hull_meV_per_atom": 76, "magnetic_order": "antiferromagnetic"}, "notes_on_the_results": {"notes": ["The remaining notes are on the crystal's structure and ground state.", "The crystal lies 76 meV per atom above another structure of this formula, one built by analogy with a form of CoTaTe₂, in space group P3m1."]}, "run_times": {"this_property": ["r²SCAN+rVV10 single point, 13 runs (16 atoms, spin-polarised): from 50 s (63 k-points, cell with vacuum) to 4.5 min (567 k-points) on 16 vCPUs, summing to 32 min.", "r²SCAN+rVV10 relaxation in a fixed cell, 7 runs (16 atoms, 63 k-points, spin-polarised, cell with vacuum): from 89 s (4 steps) to 3.0 min (8 steps) on 16 vCPUs (AMD EPYC), summing to 16 min.", "r²SCAN+rVV10 single point with band energies (16 atoms, 63 k-points, bands at 146 k-points, spin-polarised, cell with vacuum): 1.8 min on 16 vCPUs (AMD EPYC).", "Together these used 13 vCPU-hours."]}}